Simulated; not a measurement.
{"formula": "TiNbFe4", "space_group": "F-43m", "property": "surface energy and work function", "of": {"face": "(1 1 1)", "terminations": ["Ti, with 3 Fe at 1.48 Å beneath it as cut", "Fe, with Nb at 0.50 Å beneath it as cut"]}, "method": {"name": "r²SCAN on a slab", "program": "dft", "known_error": "In our r²SCAN tests on four faces of Fe and Ni, work functions were 0.25 to 1.0 eV too low, and Fe's mean surface energy matched measurement; other magnets' are untested."}, "notes": ["The slab was started in the crystal's magnetic order, and no other was tried at the face.", "The surface stress is rough: in our test on one face of a metal, it went from 0.8 to 1.9 N/m with the mesh and the thickness.", "The moments are sizes, for each element's outermost atoms, however deep those lie. Each is within a sphere whose radius is about 0.4 of its atom's shortest bond, so a change in that bond at the face changes the value by that alone.", "The cut breaks 29.5 Ti–Fe (2.84 Å), 14.8 Fe–Fe (2.42 Å), 14.8 Nb–Fe (2.84 Å) and 14.8 Ti–Nb (2.97 Å) bonds per nm², for the two new faces together.", "The slab's two sides differ, so its energy and stress are their means, and any pair of numbers is in the order of the terminations.", "The slab is bare and stoichiometric. A learned potential (PET-OMat) chose its cut and starting positions, from which r²SCAN relaxed it, with its middle held. A reconstruction may have been missed, and no other thickness was tried.", "The remaining notes are on the crystal's structure and ground state.", "r²SCAN puts the magnetic metals Cr, Fe and Co too low in energy beside many of their compounds, so one that has been made can seem unstable, most of all where that element is among its competing phases.", "r²SCAN can give a metal moments that are too large, or that the real one lacks, and can choose the wrong order."], "caution": "The crystal's structure or ground state is in some doubt; see the notes after the results.", "values": {"mean_surface_energy_J_per_m2": 2.82, "work_function_eV": [3.08, 3.89], "mean_tensile_surface_stress_averaged_over_directions_N_per_m": 1.8, "outer_atoms_move_out_from_slab_middle_A": [{"Ti": -0.25}, {"Fe": -0.07}], "moment_within_spheres_of_topmost_atoms_μB": [{"Ti": 1.43, "Fe": 2.55, "Nb": 0.66}, {"Ti": 0.92, "Fe": 2.82, "Nb": 1.01}], "their_moment_within_spheres_in_the_crystal_μB": [{"Ti": 0.88, "Fe": 2.44, "Nb": 0.71}, {"Ti": 0.88, "Fe": 2.44, "Nb": 0.71}]}, "structure": {"cell": {"a": 6.853}, "sites": [["Ti", "4a", 0, 0, 0], ["Nb", "4c", 0.25, 0.25, 0.25], ["Fe", "16e", 0.6252, 0.6252, 0.6252]], "relaxed_in": "r²SCAN", "starting_structure": "a calculated one from the Alexandria database", "slab": {"atoms": 18, "thickness_A": 11.9, "surface_cell": {"a": 4.85, "b": 4.85, "gamma": 120.0}}}, "ground_state": {"method": "r²SCAN", "program": "dft", "energy_above_hull_meV_per_atom": 15, "magnetic_order": "ferrimagnetic"}, "notes_on_the_results": {"notes": ["Another cut of this face gives 2.67 J/m², as the mean of its two sides.", "The remaining notes are on the crystal's structure and ground state.", "Learned potentials relaxed some other structures of this formula and put them higher, and DFT didn't calculate them, so one may still be lower."]}, "run_times": {"this_property": ["The learned potential PET-OMat, first guess at the structure, which DFT may not use (6 atoms): 10 s on 4 vCPUs (Intel Xeon).", "The learned potential PET-OMat, screening and relaxations of candidate slabs, 3 runs (at most 96 atoms): from 29 s (1 face) to 2.2 min (7 faces) on 16 vCPUs (AMD EPYC), summing to 3.4 min.", "r²SCAN relaxation in a fixed cell, 8 runs (spin-polarised, cell with vacuum): from 32 s (18 atoms, 64 k-points, 5 steps) to 9.6 min (36 atoms, 32 k-points, 5 steps) on 16 vCPUs, summing to 26 min.", "r²SCAN single point, 12 runs (spin-polarised): from 19 s (18 atoms, 144 k-points, cell with vacuum) to 11 min (60 atoms, 48 k-points, cell with vacuum) on 16 vCPUs, summing to 40 min.", "r²SCAN single point, 2 runs (6 atoms, spin-polarised): 3.2 min (2,448 k-points) and 3.4 min (2,736 k-points) on 4 vCPUs (Intel Xeon).", "Together these used 19 vCPU-hours.", "These runs were for 8 cuts of its faces together."]}}